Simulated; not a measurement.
{"formula": "Y5AgS8", "space_group": "I-4", "property": "Bader charges", "method": {"name": "r²SCAN, with Bader's analysis of the density", "program": "our DFT code", "known_error": "In our tests on over 100 crystals, our DFT code's and VASP's mean charges of an element differed by 0.01 e in the median, and by about 0.3 e at most, in perchlorates, where our DFT code's match a calculation with all the electrons."}, "notes": ["A Bader charge is not an oxidation state: in a salt it's usually smaller, and in an alloy it also counts how the atoms share the space.", "Our own script averages the atoms' charges, and gives any maximum of the density on a bond between two like atoms of a non-metal or metalloid to those atoms.", "The remaining notes are on the crystal's structure and ground state.", "r²SCAN puts Cu's and Ag's filled d levels too high, so such a compound's gap is typically 0.6 to 1.1 eV too narrow, and can close."], "structure": {"cell": {"a": 8.346, "c": 8.357}, "sites": [["Ag", "2a", 0, 0, 0], ["Y", "2c", 0, 0.5, 0.25], ["Y", "8g", 0.1378, 0.2531, 0.6317], ["S", "8g", 0.0675, 0.3185, 0.9465], ["S", "8g", 0.0715, 0.1884, 0.3199]], "relaxed_in": "r²SCAN", "starting_structure": "a calculated one from the Alexandria database"}, "values": {"mean_charges_e": {"Ag": 0.5, "Y": 2.02, "S": -1.33}, "mean_basin_volumes_Å3": {"Ag": 18.3, "Y": 14.2, "S": 25.2}}, "ground_state": {"method": "r²SCAN", "program": "our DFT code", "energy_above_hull_meV_per_atom": 49, "magnetic_order": "none"}, "run_times": {"this_property": ["Our DFT code, r²SCAN single point with Bader charges (14 atoms, 5×5×5 k-mesh): 21 s on 4 vCPUs (AMD EPYC)."]}}